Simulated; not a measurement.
{"formula": "MoSeS", "space_group": "R3m", "property": "Raman spectrum", "method": {"name": "harmonic modes at Γ, from force constants by displacements in r²SCAN+rVV10, and Born charges and Raman tensors by perturbation theory in r²SCAN, with Placzek's formula for a powder's areas at 532 nm and 300 K, off resonance", "program": "The DFT code, with our own scripts for the modes, their symmetries and their areas", "known_error": "In our tests on 40 insulators, half of 110 measured Raman lines were met within 1.4%, and nine in ten within 7%; the line of largest area was the one that is measured strongest in 8 of 10 crystals (whose spectra we took from memory), and no efficiency was set against a measured one."}, "notes": ["Strongest means of largest area. Widths aren't calculated, and a narrow line may stand taller.", "Only a few kinds of bond are examined in naming a mode's motion, so it may also stretch others.", "Polar modes are given at their transverse frequencies, with only the Raman area that is scattered within about 15 cm⁻¹ of those. Their longitudinal and oblique waves scatter at other frequencies, and are left out of the lines, the total and the shares."], "caution": "Some of these results are doubtful; see the notes after them.", "values": {"lines_allowed_by_symmetry": 4, "strongest_line_cm-1": 298, "strongest_line_percent_of_area": 67, "strongest_line_efficiency_1e-9_per_cm_per_sr": 3800, "total_efficiency_1e-9_per_cm_per_sr": 5600, "lines": [{"frequency_cm-1": 209, "symmetry": "E", "area_percent_of_strongest": 2, "kinetic_energy_and_motion": "Se 58%, S 27%, Mo 15%"}, {"frequency_cm-1": 298, "symmetry": "A1", "area_percent_of_strongest": 100, "kinetic_energy_and_motion": "Se 61%, Mo 21%, S 18%; stretches Mo–Se"}, {"frequency_cm-1": 353, "symmetry": "E", "area_percent_of_strongest": 42, "kinetic_energy_and_motion": "S 58%, Mo 38%; stretches Mo–S"}, {"frequency_cm-1": 440, "symmetry": "A1", "area_percent_of_strongest": 4, "kinetic_energy_and_motion": "S 67%, Mo 32%; stretches Mo–S"}], "optical_modes_by_where_symmetry_allows_them": {"Raman and infrared": "2A1 + 2E"}, "mean_electronic_permittivity": 12.59}, "structure": {"cell": {"a": 3.241, "c": 19.07}, "sites": [["Mo", "3a", 0, 0, 0], ["Se", "3a", 0, 0, 0.2447], ["S", "3a", 0, 0, 0.4131]], "relaxed_in": "r²SCAN+rVV10", "starting_structure": "a calculated one from the Open Quantum Materials Database"}, "ground_state": {"method": "r²SCAN+rVV10", "program": "dft", "energy_above_hull_meV_per_atom": 7, "magnetic_order": "none"}, "notes_on_the_results": {"notes": ["In the vibration at 298 cm⁻¹, with the largest move of an atom taken as 0.1 Å, the first-order changes of length include +0.02 Å for Mo–S (2.41 Å long) and +0.10 Å for Mo–Se (2.52 Å long).", "With a least direct gap of only 1.67 eV in r²SCAN+rVV10, the Raman strengths are rough, and in our test a gap of 1.2 eV gave ZnO the wrong strongest line. They grow fast as a gap narrows, so any error in the gap shows in them, and a laser of 2.33 eV that is near the real gap, or above it, gives other strengths, by resonance.", "A separate calculation of its harmonic spectrum, by frozen waves, found no imaginary mode at its own wavevectors.", "The remaining notes are on the crystal's structure and ground state.", "At its size, the gap in r²SCAN+rVV10 is typically 20 to 40% too narrow, by our tests, and can be under half the real one."]}, "run_times": {"this_property": ["r²SCAN+rVV10 finite-difference Γ-point phonons with their ground state (3 atoms, 338 k-points): 22 s on 4 vCPUs (AMD EPYC).", "r²SCAN DFPT permittivity and Born charges with their ground state (3 atoms, 338 k-points, further k-points of its own for the field's response): 16 s on 4 vCPUs (AMD EPYC).", "r²SCAN DFPT Raman tensors and χ⁽²⁾ with their ground state (3 atoms, 7×7×7 k-mesh, 10×10×10 k-mesh for the density and further k-points of its own for the field's response): 32 s on 16 vCPUs (AMD EPYC).", "Together these used 11 vCPU-minutes."]}}